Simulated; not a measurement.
{"formula": "Rb5GaCl6", "space_group": "C2/m", "property": "orbital make-up of the electronic states", "method": {"name": "r²SCAN+rVV10, with Löwdin's projections of the states", "program": "our DFT code", "known_error": "In our tests on 61 crystals, our DFT code and VASP agreed within 0.05 eV on a centre and 1 point on a share nine times in ten, but another choice of orbitals often changes a share by 10 to 60% of itself, and typically moves a centre by 0.1 eV, or by 0.3 for an early metal's d and 0.7 for a metal's p."}, "notes": ["Our DFT code projects the states on free atoms' orbitals, made orthogonal by Löwdin's method, and our own script averages over energy, so counts and shares are approximate.", "A shell's centre is the mean energy of the middle 80% of its filled states, over all its element's atoms, and its marks are the means around their 10% and 90% points. Its count includes its share of the bonds, so a formally empty shell has one too.", "Energies are from the valence-band top, and states are counted down to −17 eV. A shell may have gaps between its marks, so its centre is a mean and needn't be a level. Weight in a distant band can pull a mark far out, and the centre too.", "The shares of the highest filled and the lowest empty state are means over any states that are degenerate with them. Those within 0.3 eV can differ, since a flatter band nearby can outweigh that state.", "The rest of the states lies in shells that aren't named, such as most elements' outer s, or in no orbital, as between the atoms. At the lowest empty state it is so large that the named shells are a poor description. Most metals' empty p shells aren't projected on, so their neighbours' counts and shares take in part of that weight.", "These states are calculated without spin–orbit coupling, which would split Rb 4p.", "The remaining notes are on the crystal's structure and ground state.", "The gap of a halide in r²SCAN+rVV10 is typically 25 to 35% too narrow, by our tests."], "values": {"filled_shells": {"Rb 4p": {"electrons_per_atom": 6.0, "centre_eV": -9.28, "lower_mark_eV": -9.4, "upper_mark_eV": -9.2}, "Ga 4s": {"electrons_per_atom": 1.9, "centre_eV": -2.43, "lower_mark_eV": -3.8, "upper_mark_eV": 0.0}, "Ga 4p": {"electrons_per_atom": 0.8, "centre_eV": null, "lower_mark_eV": null, "upper_mark_eV": -1.7}, "Cl 3p": {"electrons_per_atom": 5.7, "centre_eV": -1.54, "lower_mark_eV": -2.1, "upper_mark_eV": -1.2}}, "shares_within_0.3_eV_of_the_valence_band_top_percent": {"Cl 3p": 59, "Ga 4s": 37, "the rest": 4}, "shares_within_0.3_eV_of_the_conduction_band_bottom_percent": {"Ga 4p": 59, "Cl 3p": 8, "the rest": 33}, "shares_of_the_highest_filled_state_percent": {"Cl 3p": 61, "Ga 4s": 36, "the rest": 3}, "shares_of_the_lowest_empty_state_percent": {"Ga 4p": 52, "Cl 3p": 7, "the rest": 42}}, "structure": {"cell": {"a": 7.908, "b": 13.697, "c": 7.904, "beta": 109.5}, "sites": [["Rb", "2a", 0, 0, 0], ["Rb", "4g", 0, 0.3316, 0], ["Rb", "4h", 0, 0.1663, 0.5], ["Ga", "2d", 0, 0.5, 0.5], ["Cl", "4i", 0.2613, 0, 0.7427], ["Cl", "8j", 0.241, 0.3397, 0.7424]], "relaxed_in": "r²SCAN+rVV10", "starting_structure": "a calculated one from the Alexandria database"}, "ground_state": {"method": "r²SCAN+rVV10", "program": "our DFT code", "energy_above_hull_meV_per_atom": 73, "magnetic_order": "none"}, "notes_on_the_results": {"notes": ["Part of Ga 4p lies far down, among the s bands, which pull its lower mark down to −13.8 eV, and can pull its centre too, which comes out at −3.57 eV, so neither is given as a value.", "The highest energy at which Rb 4p holds most of the states is −9.14 eV, and the next band begins 5.35 eV above that."]}, "run_times": {"this_property": ["Our DFT code, r²SCAN+rVV10 single point with density of states (12 atoms, 4×4×4 k-mesh, 648-point k-mesh for the density of states): 71 s on 16 vCPUs (Intel Xeon)."]}}